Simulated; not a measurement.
{"formula": "K2LiVSe4", "space_group": "Fddd", "property": "effective masses", "method": {"name": "r²SCAN+rVV10 without spin–orbit coupling or phonons, as the bare bands' conductivity masses, averaged over each edge's carriers at 300 K", "program": "The DFT code and BoltzTraP2 26.3.1", "known_error": "In our tests against HSE06 with spin–orbit coupling, r²SCAN's mean masses were 8% off for the electrons of 12 semiconductors and 13% off for the holes of nine, which were mostly too light."}, "notes": ["A carrier's mass is the harmonic mean over directions.", "The distance to the next band is the least at one k-point, among the states within 0.1 eV of the edge.", "Spin–orbit coupling splits a degenerate valence top, and can make the holes' density-of-states mass lighter.", "Values are capped at 50 mₑ. A heavier mass is only rough, and the interpolation's noise can make it far too light.", "Coordinates of k are in the reciprocal axes of the conventional cell.", "The remaining notes are on the crystal's structure and ground state.", "The gap in r²SCAN+rVV10 is typically 20 to 30% too narrow, by our tests."], "values": {"electron_mass_mₑ": 2.0, "electron_masses_by_direction_mₑ": {"along a": 1.1, "along c": 2.4, "along b": 5.7}, "electron_density_of_states_mass_mₑ": 2.2, "effective_density_of_conduction_states_at_300_K_per_cm3": 8e+19, "conduction_bottom_at": "Γ", "distance_to_the_next_conduction_band_eV": 0.02, "hole_mass_mₑ": 1.5, "hole_masses_by_direction_mₑ": {"along a": 0.9, "along b": 1.1, "along c": "over 50"}, "hole_density_of_states_mass_mₑ": 3.2, "effective_density_of_valence_states_at_300_K_per_cm3": 1.5e+20, "valence_top_at": "zone-boundary point k = (0, 0, 1)", "distance_to_the_next_valence_band_eV": 0.0}, "structure": {"origin_choice": 2, "cell": {"a": 6.006, "b": 13.003, "c": 22.859}, "sites": [["K", "16g", 0.125, 0.125, 0.4444], ["Li", "8a", 0.125, 0.125, 0.125], ["V", "8b", 0.125, 0.125, 0.625], ["Se", "32h", 0.0937, 0.2734, 0.9324]], "relaxed_in": "r²SCAN+rVV10", "starting_structure": "a calculated one, made by putting other elements into a structure from the Materials Project or the Crystallography Open Database and relaxing it with the learned potential PET-OMat"}, "ground_state": {"method": "r²SCAN+rVV10", "program": "dft", "energy_above_hull_meV_per_atom": 0, "magnetic_order": "none"}, "notes_on_the_results": {"notes": ["Holes, whose edge lies at the zone-boundary point k = (0, 0, 1): 0.90 mₑ along a, 1.12 along b and 84 along c, with a harmonic mean of 1.49. Their density-of-states mass, with all bands and valleys, is 3.23 mₑ. Two bands meet at the edge, to within 5 meV."]}, "run_times": {"this_property": ["r²SCAN+rVV10 single point with band energies, 5 runs (16 atoms, 20 k-points): from 9 s (bands at 42 k-points) to 44 s (bands at 186 k-points) on 16 vCPUs (Intel Xeon), summing to 2.7 min.", "r²SCAN+rVV10 single point with band energies (16 atoms, 20 k-points, bands at 1 k-point): 14 s on 4 vCPUs (Intel Xeon).", "BoltzTraP2, band interpolation and Boltzmann transport (16 atoms, 7 bands, 380 irreducible k-points): 5 s on 4 vCPUs (AMD EPYC).", "Together these used 44 vCPU-minutes."]}}